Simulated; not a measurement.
{"formula": "Cs4Y3USe8", "space_group": "R-3m", "property": "effective masses", "method": {"name": "r²SCAN+rVV10 without spin–orbit coupling or phonons, as the bare bands' conductivity masses, averaged over each edge's carriers at 300 K", "program": "The DFT code and BoltzTraP2 26.3.1", "known_error": "Our tests don't cover masses that fail their checks, or that are from a gap under 0.1 eV."}, "notes": ["Carrier masses, by BoltzTraP2 on the DFT code's bands in r²SCAN+rVV10 without spin–orbit coupling, whose gap is 0.10 eV. They are averaged over the carriers in all of a band edge's valleys at 300 K, with one relaxation time. The figures in these notes are only a guide, and aren't given as values.", "The calculated cell is nearly 4 copies of a smaller one. That folds the bands, so the next band can be the same one, brought from another wavevector.", "In reality an actinide's 5f bands are much changed by spin–orbit coupling and by correlation, which are left out, so the figures for any edge that is made of them are only a rough guide.", "The remaining notes are on the crystal's structure and ground state.", "A partly filled 5f shell has several states in r²SCAN, and a calculation can end in one that is up to 0.1 eV per atom above the lowest, with another gap and another ranking of the magnetic orders.", "The ground state's moments on uranium are the spins alone, without the orbital moments that spin–orbit coupling brings. The real moments on uranium, and their order, may be quite different, or they may vanish.", "r²SCAN puts the filled 5f levels of uranium too high and the empty ones too low, so the real gap may be much wider than r²SCAN's.", "r²SCAN+rVV10 can choose the wrong magnetic order, or give one to a crystal that really has none."], "caution": "Some of these results are doubtful; see the notes after them.", "structure": {"cell": {"a": 8.49, "c": 24.981}, "sites": [["Cs", "3a", 0, 0, 0], ["Cs", "9e", 0.5, 0, 0], ["Y", "9d", 0.5, 0, 0.5], ["U", "3b", 0, 0, 0.5], ["Se", "6c", 0, 0, 0.2288], ["Se", "18h", 0.1636, 0.8364, 0.1038]], "relaxed_in": "r²SCAN+rVV10", "starting_structure": "a calculated one from the Alexandria database"}, "values": {"electron_mass_mₑ": null, "hole_mass_mₑ": null}, "ground_state": {"method": "r²SCAN+rVV10", "program": "dft", "energy_above_hull_meV_per_atom": 6, "magnetic_order": "ferromagnetic", "kind_of_order_is_decided_in_this_method": false}, "notes_on_the_results": {"notes": ["Electrons: 0.40 mₑ in the ab plane and 0.64 along c, with a harmonic mean of 0.46. Their density-of-states mass, that of one band with both spins which would hold as many carriers as all their valleys do, is 0.51 mₑ. At the edge's own wavevector, the next band of its spin lies 0.02 eV higher. Among the states within 0.1 eV of the edge, that vertical distance falls to zero. The other spin's edge lies about 0.11 eV higher.", "Holes: 1.11 mₑ in the ab plane and 27.5 along c, with a harmonic mean of 1.63. Their density-of-states mass, that of one band with both spins which would hold as many carriers as all their valleys do, is 1.84 mₑ. Two bands of one spin meet at the edge, to within 5 meV. The other spin's edge lies about 2.08 eV lower.", "With a gap under 0.1 eV the masses are unsure, since a slight error in the levels could close it, or change a light mass greatly.", "The remaining notes are on the crystal's structure and ground state.", "The magnetic order is undecided, since the lowest states are too close to rank with confidence."]}, "run_times": {"this_property": ["r²SCAN+rVV10 single point with band energies, 6 runs (16 atoms, 8×8×8 k-mesh, spin-polarised): from 4.1 min (bands at 162 k-points) to 18 min (bands at 320 k-points) on 16 vCPUs (Intel Xeon), summing to 48 min.", "BoltzTraP2, band interpolation and Boltzmann transport (16 atoms, 9 bands, 421 irreducible k-points): 7 s on 4 vCPUs (Intel Xeon).", "Together these used 13 vCPU-hours."]}}